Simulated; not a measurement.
{"formula": "Sr2ScGaS5", "space_group": "Cmc2_1", "property": "point defect", "of": {"defect": "Mg on Sc's site"}, "method": {"name": "HSE06 supercell at one k-point, with the atoms held where r²SCAN left them after a search in PBEsol, and corrected for its size", "program": "VASP 6.6.1, with our DFT code for the band gap and the permittivities, and pydefect 0.10.1 for the correction", "known_error": "Only two deep acceptors' levels were checked, which were 0.06 and 0.13 eV deeper than measured; it binds localised holes less deeply than our study in r²SCAN, by up to 2 eV in the widest gaps."}, "notes": ["Charges from +1 to −1 were calculated, in a supercell of 54 atoms whose images lie 10.5 Å apart. There, at one mean-value k-point, away from Γ, VASP relaxed ten defect structures with PBEsol, and then, with r²SCAN, the best at each charge that the defect held. A relaxation stops, often at its first step in the second functional, once it is predicted to gain under 4 meV more in the first or 8 meV in the second, and that gain is counted. One that runs out of steps may have up to 50 meV left. The size correction (after Kumagai and Oba) uses a static permittivity of 12.9 to 14.4 by axis.", "This Mg has no valence electron left to give once the defect's charge is −1, so at +1 the further holes are on the host's atoms. Only the nearest neighbours are listed, so longer bonds may be left out.", "The remaining notes are on the crystal's structure and ground state.", "The gap in r²SCAN is typically 20 to 30% too narrow, by our tests."], "caution": "Some of these results are doubtful; see the notes after them.", "values": {"host_band_gap_eV": 2.93, "stable_charges": [1, -1], "transition_levels": [{"charges": "+1/-1", "above_valence_band_eV": 0.68, "below_conduction_band_eV": 2.26}]}, "structure": {"cell": {"a": 3.861, "b": 17.436, "c": 12.265}, "sites": [["Sr", "4a", 0, 0.1177, 0], ["Sr", "4a", 0, 0.1299, 0.3634], ["Sc", "4a", 0, 0.2101, 0.6566], ["Ga", "4a", 0, 0.4404, 0.2476], ["S", "4a", 0, 0.0502, 0.6421], ["S", "4a", 0, 0.2919, 0.0191], ["S", "4a", 0, 0.3131, 0.3046], ["S", "4a", 0, 0.3509, 0.678], ["S", "4a", 0, 0.4989, 0.9062]], "relaxed_in": "r²SCAN", "starting_structure": "a calculated one from the Alexandria database"}, "ground_state": {"method": "r²SCAN", "program": "our DFT code", "energy_above_hull_meV_per_atom": 13, "magnetic_order": "none"}, "notes_on_the_results": {"notes": ["VASP then ran HSE06 on three of the defect's structures and on the perfect cell, with the atoms held. Those are the states that were stable in r²SCAN or might become so, and the hybrid hasn't tested any other charge. The valence-band top is the perfect cell's highest level, moved by r²SCAN's step from its k-point to the true top, and the gap of 2.9 eV is HSE06's by our DFT code.", "As the Fermi level rises through the gap, the defect's charge goes from +1 to −1. (+1/−1) lies 0.68 eV above the valence-band top and 2.26 eV below the conduction-band bottom. It takes more than one electron at once (negative U), and there the charge 0 lies 0.41 eV higher.", "Counting from the valence-band top, the study from r²SCAN's energies, in the same gap, has (+1/0) at 0.50 eV; (0/−1) at 0.65 eV. That study's energy at a charge of 0 isn't plain r²SCAN's, whose self-interaction tends to spread a carrier. The trapped hole's energy is taken from its orbital, as calculated in the same structure without that carrier.", "At a charge of −1, it has 6 S at 2.50 to 2.82 Å, where Sc had 6 S at 2.47 to 2.79 Å. At a charge of +1, it has 6 S at 2.46 to 2.85 Å, where Sc had 6 S at 2.47 to 2.79 Å, and lies 0.5 Å off the site, and 2 S atoms have moved 0.7 to 0.9 Å off their sites, and two S have formed a bond of 2.14 Å.", "With self-interaction taken out, the study in r²SCAN traps a hole 0.65 eV from the valence-band top, at a charge of 0. Methods can differ by half an eV or more on such a carrier, even on one structure.", "HSE06 often makes so wide a gap too narrow, by a few tenths of an eV or, in the widest, by over 2 eV, so levels may lie further from one edge or both than is given, and one just inside the true gap may be missed."]}, "run_times": {"this_property": ["Our DFT code, r²SCAN single point (18 atoms, 24 k-points): 8 s on 4 vCPUs (AMD EPYC).", "Our DFT code, HSE06 single point (18 atoms, 24 k-points): 2.7 min on 16 vCPUs (Intel Xeon).", "Our DFT code, r²SCAN single point with band energies (18 atoms, 81 k-points, bands at 4 k-points): 87 s on 4 vCPUs (Intel Xeon).", "Our DFT code, r²SCAN DFPT Γ-point phonons, permittivity and Born charges with their ground state (18 atoms, 40 k-points, further k-points of its own for the field's response): 88 s on 16 vCPUs (AMD EPYC).", "pydefect, finite-size charge corrections, 20 runs: 2 to 4 s each on 4 vCPUs, summing to 52 s.", "Its runs, timed or not, include those on the perfect crystal, and the semilocal search for the defect's structures."]}}